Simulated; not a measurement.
{"material": "amorphous Hf₅₇Ta₂₉Zr₁₄ oxide", "family": "optical oxide films and glasses", "design": {"base": "Hf", "second": "Ta", "second_percent": 29, "third": "Zr", "third_percent": 14, "fourth": null, "fourth_percent": 0}, "nominal_atomic_percent": {"Hf": 18.12, "O": 68.2, "Ta": 9.22, "Zr": 4.45}, "method": "The learned potential PET-MAD-S 1.6 cooled 6 melts of about 100 atoms (starting temperature 4300 to 4500 K) at 95 to 98 K/ps, with its pressure corrected to DFT's, to 45% of their starting temperature, and then to 300 K in a few ps. r²SCAN+rVV10 then relaxed each glass's atoms and volume at 0 K. Springs kept the hot anions from pairing. So fast a quench leaves more disorder than a real glass has, and the composition may really crystallise or unmix. VASP then calculated the cells in r²SCAN+rVV10 at one k-point, without spin. A cell counts as relaxed if no force is over 0.15 eV/Å. A learned potential proposes how the ions follow a strain or a field, and directions in which it slides are pinned. That can leave one cell's modulus a fifth too high. The moduli are Voigt's averages, an upper bound. Neighbours are counted within 1.32 times the cation's usual distance to its three nearest anions, and their means are over the cations. The mean bond length averages each kind of bond's median. The formation energy is from the elements' crystals and molecules, whose runs had their own cutoff and k-meshes, with no correction. The electrons' responses are plain r²SCAN's. The spectrum is of independent electrons on a finer mesh, with the empty bands raised by HSE06's shift. Tauc's line is fitted where α is 30,000 to 200,000 per cm, and no gap is given where it ends well below the cells' lowest transitions. The index is at 633 nm, from ε∞ in a finite field, with that spectrum's dispersion.", "check_against_measurements": {"summary": "Against measurements on dense films and bulk glasses of oxides and oxynitrides, this method's mean error, and its root-mean-square error in a change, were: density 1% low and 5% (45 cases); Young's modulus 18% low and 21% (29 cases); index 1% high and 3% (34 cases); dielectric constant κ 3% low and 37% (76 cases); Tauc gap 13% low and 23% (31 cases, and 1 with no value). Over amorphous materials of all sorts, they were 1% high and 2% for 50 bond lengths, and 1% high and 13% for 53 coordination numbers. No formation energy or thermal conductivity was compared.", "properties": {"density": {"bar": "met", "least_change_taken_as_resolved": "12%"}, "Young's modulus": {"bar": "missed, with an error in a change of 21% (23% among films), against a bar of 11% and 64% for predicting no change", "least_change_taken_as_resolved": "26%"}, "refractive index": {"bar": "missed, with an error in a change of 4.1% among films, against a bar of 3.5% and 19% for predicting no change", "least_change_taken_as_resolved": "7%"}, "dielectric constant κ": {"bar": "missed, with an error in a change of 37% (45% among films), against a bar of 15% and 90% for predicting no change", "least_change_taken_as_resolved": "57%"}, "Tauc gap": {"bar": "missed, with an error in a change of 23%, against a bar of 9% and 39% for predicting no change", "least_change_taken_as_resolved": "26%"}, "mean bond length": {"bar": "missed, with an error in a change of 2.7% among films, against a bar of 2% and 22% for predicting no change", "least_change_taken_as_resolved": "4%"}, "mean coordination number": {"bar": "missed, with an error in a change of 13% (15% among films), against a bar of 10% and 69% for predicting no change", "least_change_taken_as_resolved": "17%"}}}, "density_g_per_cm3": {"mean": 8.267, "standard_error": 0.2, "cells": 6}, "youngs_modulus_gpa": {"mean": 128.128, "standard_error": 7.756, "cells": 6}, "refractive_index": {"mean": 2.133, "standard_error": 0.012, "cells": 4}, "static_dielectric_constant": {"mean": 19.829, "standard_error": 0.501, "cells": 4}, "tauc_gap_ev": {"mean": 4.96, "standard_error": 0.028, "cells": 4}, "mean_coordination": {"mean": 6.211, "standard_error": 0.101, "cells": 6}, "mean_bond_length_angstrom": {"mean": 2.073, "standard_error": 0.005, "cells": 6}, "formation_energy_ev_per_atom": {"mean": -3.482, "standard_error": 0.014, "cells": 6}, "reuss_lower_bound_on_youngs_modulus_gpa": 121.523, "neighbours": {"Hf": {"O": {"number": 6.417, "median_distance_angstrom": 2.106}}, "O": {"Hf": {"number": 1.699, "median_distance_angstrom": 2.106}, "Ta": {"number": 0.787, "median_distance_angstrom": 1.972}, "Zr": {"number": 0.407, "median_distance_angstrom": 2.129}}, "Ta": {"O": {"number": 5.732, "median_distance_angstrom": 1.972}}, "Zr": {"O": {"number": 6.385, "median_distance_angstrom": 2.129}}}, "spectrum": {"note": "Near and below the gap it includes the defect states that so fast a quench leaves.", "photon_energy_ev": [4.0, 4.5, 5.0, 5.5, 6.0, 6.5, 7.0, 7.5, 8.0], "epsilon_2": [0.0, 0.0, 0.042, 0.532, 1.811, 3.342, 4.61, 5.208, 5.37]}, "notes_on_the_results": {"remarks": ["HSE06's highest filled and lowest empty levels at Γ, which may be a defect's, lie 4.88, 4.76, 5.09, 4.92 eV apart in the cells. It puts the six levels on each side of the gap 1.09 eV further apart, on average, than r²SCAN does.", "Tauc's line is fitted to the cells' mean r²SCAN spectrum of independent electrons, raised by that much, where α is 30,000 to 200,000 cm⁻¹. α first reaches 10,000 cm⁻¹ at 5.15 eV and 100,000 cm⁻¹ at 5.70 eV.", "The cells' own indices are 2.164, 2.110, 2.123, 2.135, and those cells' mean density is 8.534 g/cm³."]}, "run_times": ["melt and quench on the learned potential PET-MAD-S 1.6 (with VASP's single points, to correct its pressure), 6 runs (97 to 101 atoms): 3,270 to 6,404 s each on 4 vCPUs (AMD EPYC, Intel Xeon).", "r²SCAN+rVV10 relaxation in VASP, 6 runs (97 to 101 atoms): 345 to 1,127 s each on 16 vCPUs (AMD EPYC, Intel Xeon).", "r²SCAN response to a field in VASP, 4 runs (97 to 101 atoms): 866 to 1,710 s each on 16 vCPUs (AMD EPYC, Intel Xeon).", "r²SCAN+rVV10 force constants in VASP, 4 runs (97 to 101 atoms): 561 to 925 s each on 16 vCPUs (AMD EPYC).", "r²SCAN+rVV10 elastic constants in VASP, 6 runs (97 to 101 atoms): 819 to 1,344 s each on 16 vCPUs (AMD EPYC, Intel Xeon).", "HSE06 levels in VASP, 4 runs (97 to 101 atoms): 314 to 415 s each on 16 vCPUs (AMD EPYC).", "r²SCAN optical spectrum in VASP, 4 runs (97 to 101 atoms): 597 to 856 s each on 16 vCPUs (AMD EPYC, Intel Xeon)."]}